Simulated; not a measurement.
{"formula": "KMgP", "space_group": "P4/nmm", "property": "band gap", "method": {"name": "HSE06, without phonons or spin–orbit coupling, but for the values that name the coupling", "program": "dft", "known_error": "In our tests on 150 semiconductors to which it gave 1 to 4 eV, HSE06 missed the measured gap by 0.3 eV on average, and was up to about 1 eV too narrow in ionic ones."}, "values": {"band_gap_eV": 2.5, "gap_type": "indirect", "valence_top_at": "Z", "conduction_bottom_at": "Γ", "least_direct_gap_eV": 2.54, "least_direct_gap_at": "Γ", "band_gap_with_spin_orbit_eV": 2.49}, "structure": {"origin_choice": 2, "cell": {"a": 4.448, "c": 7.562}, "sites": [["K", "2c", 0.25, 0.25, 0.3602], ["Mg", "2a", 0.75, 0.25, 0], ["P", "2c", 0.25, 0.25, 0.8151]], "relaxed_in": "r²SCAN", "starting_structure": "a calculated one from the Materials Project"}, "ground_state": {"method": "r²SCAN", "program": "dft", "energy_above_hull_meV_per_atom": 0, "band_gap_eV": 2.3, "magnetic_order": "none"}, "notes_on_the_results": {"notes": ["The gap with spin–orbit coupling is HSE06's, less the 0.01 eV that the coupling takes from the gap in r²SCAN on this structure."]}, "run_times": {"this_property": ["HSE06 single point with band energies (6 atoms, 75 k-points, bands at 3 k-points): 12 s on 16 vCPUs (AMD EPYC).", "r²SCAN+SOC single point with band energies (6 atoms, 75 k-points, with a search for the band edges over many further k-points): 5 s on 16 vCPUs (AMD EPYC).", "Together these used 4.5 vCPU-minutes.", "Of these, the runs added for a study of the band edges with spin–orbit coupling (methods run: r²SCAN+SOC) used 80 vCPU-seconds.", "A calculation may also rest on runs that weren't added for it."]}}